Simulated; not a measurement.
{"material": "amorphous Si₂N₂O", "defect": "Si in place of N", "method": "These results are calculated by density functional theory, in the hybrid HSE06 unless a key names another functional. The film is modelled by 6 periodic cells, with no surface, which were chosen from 32 for a low energy, a wide gap and few dangling bonds. First the learned potential PET-MAD-S 1.6 quenched 1 from the melt at about 60 K/ps, with springs to keep hot anions from pairing; learned NEP potentials quenched 5 from the melt at about 4 K/ps and a chosen density, with springs against gas molecules, and the learned PET-MAD-S 1.6 annealed those. r²SCAN then aged each by keeping whichever of over 100 local disturbances lowered it, and r²SCAN+rVV10 relaxed it to zero stress. Plain r²SCAN then relaxed its atoms once more. Each site is a random N atom of a cell. The film only relaxes about the defect, and isn't melted or annealed with it, so an impurity that was there during growth may be bonded otherwise. Our plane-wave PAW DFT code relaxed each charge at fixed volume and spin, first in r²SCAN (500 eV) from distorted starts and from the neighbouring charges' structures, and then in HSE06 (450 eV) from the best of those, at the k-point (¼, ¼, ¼), with Γ too for the band edges. Spin–orbit coupling and zero-point motion are left out. Charged cells have Kumagai and Oba's correction, and vertical levels that of Gake et al., both in our own code, with the film's dielectric constants from perturbation theory in r²SCAN, at Γ in one to three of its cells.", "known_error": "In our tests, mostly on vacancies, H and main-group guests in oxides and nitrides, a site's thermodynamic level in HSE06 moved by 0.05 eV in VASP at the same structures (root mean square), by 0.2 in a cell four times as large, and by 0.2 with 60% more starts, which moved a mean of six sites by 0.1. Most hardly moved, and a few by 1 eV or more. Those starts moved HSE06's vertical levels by 0.4 eV, and formation energies in both HSE06 and r²SCAN by 0.2, apart from two sites in Si₃N₄. Where we compared them, HSE06's gaps of such cells lay from about 1.5 eV under measured ones (SiO₂ and AlN) to about 1 over (Nb₂O₅), so whether a level near an edge is in a real film's gap isn't settled.", "check_against_measurements": "We found no measured level of an identified defect in an amorphous nitride. In HSE06, eleven vertical levels in amorphous oxides were 0.9 eV from measured absorption, photoemission and detrapping energies (root mean square), which misses our bar of 0.6, though an absorption also has the attraction that these leave out. The error in a change was 1.2 eV, against 2.1 for predicting none. HSE06's thermodynamic levels in two silicate glasses failed against redox potentials in melts: under 80% of pairs were in order, and changes were worse than predicting none. A melt compensates each charge and these cells don't, and the errors follow the defect's charge, by about 1 eV for each unit.", "warnings": ["Some of these results are doubtful; see the notes after them."], "definitions": "A level is the Fermi level at which two relaxed charges are equal in energy, whatever barrier lies between them. A vertical level keeps the atoms of its first charge, and has no attraction between electron and hole. Each method's edges are its own highest filled and lowest empty levels of the same cell with nothing added. They can be tail states, and they and the film's own traps can lie on the miscoordinated atoms that a fast quench leaves. U is the level at which a charge gains an electron less that at which it loses one. It is given only at sites where every carrier is on or beside the defect, so its mean needn't be the difference of the mean levels. A carrier counts as spread if under about half of it lies in a sphere of 15 atoms' volume. So small a cell can't hold a shallow, hydrogen-like state. A state with no unpaired electron is spin-restricted. Each method has its own state of each charge, which is the lowest that it found, except that one with a spread carrier has to be 0.7 eV lower to count, and one with a carrier trapped elsewhere 0.5 eV. Charges that weren't tried can be lower, as the film itself can trap further carriers. A bond is any contact within 0.45 Å of the covalent radii's sum that no third atom bridges at over 80°. Formation energies have the Fermi level at the method's own valence edge, and exchange atoms with Si and N₂ molecules. They leave out what the glass itself gained, where undoing the defect shows a gain. An atom's spin or share is that in its Voronoi cell.", "charges_tried": ["+2", "+1", "0", "−1"], "site": "3 of 6", "place_angstrom": [7.58, 9.65, 8.17], "bonds_of_the_N_that_was_there_in_r2scan": "Si at 1.69, Si at 1.71, Si at 1.72 Å", "the_host_cells_atoms_by_number_of_bonds_in_r2scan": {"N": {"2": 1, "3": 42, "4": 1}, "O": {"2": 22}, "Si": {"4": 44}}, "structure_before_relaxing_made_from_the_r2scan_host": {"lattice_angstrom": [[10.882, 0.043, 0.028], [0.043, 10.531, -0.112], [0.028, -0.112, 10.928]], "positions_angstrom": {"N1": [3.54, 1.75, 7.59], "N2": [4.37, 1.35, 4.31], "N3": [6.91, 5.54, 5.62], "N4": [8.77, 7.48, 9.7], "N5": [7.25, 0.51, 3.97], "N6": [9.35, 7.92, 1.51], "N7": [2.83, 6.59, 3.69], "N8": [6.58, 8.0, 3.61], "N9": [4.87, 3.47, 5.88], "N10": [1.33, 0.74, 10.61], "N11": [2.66, 8.43, 6.0], "N12": [3.5, 10.51, 1.54], "N13": [9.22, 5.3, 0.28], "N14": [0.47, 10.29, 5.78], "N15": [8.69, 10.05, 10.65], "N16": [6.85, 6.48, 1.31], "N17": [10.92, 7.11, 3.71], "N18": [3.89, 5.09, 1.37], "N19": [2.04, 6.16, 10.32], "N20": [1.95, 9.88, 8.11], "N21": [6.34, 1.31, 6.62], "N22": [5.47, 5.63, 9.98], "N23": [1.88, 7.98, 1.6], "N24": [10.77, 5.55, 8.6], "N25": [2.93, 4.0, 3.85], "N26": [4.69, 7.68, 1.34], "N27": [8.09, 1.67, 8.77], "N28": [4.8, 7.43, 5.56], "N29": [6.72, 2.89, 4.08], "N30": [2.05, 2.85, 5.73], "N31": [10.25, -0.04, 8.55], "N32": [5.35, 5.42, 3.75], "N33": [8.02, 5.11, 8.52], "N34": [9.54, 5.86, 6.01], "N35": [0.86, 2.49, 1.92], "N36": [0.3, 8.65, 10.29], "N37": [3.69, 9.12, 3.49], "N38": [1.55, 3.73, 10.6], "N39": [7.3, 3.44, 10.73], "N40": [10.88, 4.27, 4.09], "N41": [4.73, 9.72, 7.41], "N42": [5.84, 3.13, 8.7], "N43": [8.96, 3.05, 2.29], "O44": [6.29, 0.71, 10.39], "O45": [0.34, 7.77, 7.07], "O46": [1.95, 0.72, 3.89], "O47": [6.03, 8.27, 9.91], "O48": [2.86, 8.91, 10.51], "O49": [10.34, 1.63, 4.09], "O50": [3.95, 7.26, 8.25], "O51": [1.28, 5.48, 6.0], "O52": [9.19, 1.22, 6.46], "O53": [0.64, 2.01, 7.7], "O54": [7.22, 1.41, 1.57], "O55": [8.78, 5.78, 3.1], "O56": [8.95, 8.87, 4.18], "O57": [8.04, 3.49, 6.53], "O58": [10.03, 2.57, 10.71], "O59": [1.28, 5.42, 1.89], "O60": [6.84, 9.31, 5.75], "O61": [6.55, 7.17, 7.9], "O62": [6.74, 9.43, 1.44], "O63": [3.84, 0.51, 9.84], "O64": [0.08, 9.72, 2.98], "O65": [2.2, 4.15, 8.12], "Si66": [9.97, 5.73, 4.25], "Si67": [1.35, 4.88, 9.32], "Si68": [1.69, 7.78, 10.83], "Si69": [1.44, 6.79, 2.74], "Si70": [4.1, 8.18, 6.9], "Si71": [7.39, 8.16, 8.93], "Si72": [6.05, 1.45, 4.75], "Si73": [6.26, 7.97, 1.94], "Si74": [8.14, 5.13, 6.73], "Si75": [8.88, 3.58, 0.58], "Si76": [2.27, 5.05, 0.65], "Si77": [10.57, 2.9, 3.01], "Si78": [2.83, 0.15, 0.1], "Si79": [5.19, 6.1, 0.76], "Si80": [2.08, 2.7, 7.38], "Si81": [3.43, 8.73, 1.81], "Si82": [6.05, 4.27, 4.82], "Si83": [6.04, 6.73, 4.68], "Si84": [7.97, 2.02, 7.12], "Si85": [0.76, 10.09, 9.39], "Si86": [3.78, 5.25, 3.12], "Si87": [1.28, 9.05, 6.69], "Si88": [0.08, 6.16, 6.92], "Si89": [3.43, 7.88, 4.6], "Si90": [3.47, 0.17, 8.29], "Si91": [5.33, 7.04, 9.05], "Si92": [7.73, 2.02, 2.98], "Si93": [10.62, 0.82, 7.11], "Si94": [6.78, 2.12, 9.77], "Si95": [1.5, 4.24, 4.89], "Si96": [6.36, 10.09, 7.05], "Si97": [6.67, 4.49, 9.46], "Si98": [7.17, 0.12, 0.64], "Si99": [3.39, 0.25, 3.37], "Si100": [0.43, 0.3, 4.22], "Si101": [3.54, 2.79, 4.89], "Si102": [10.03, 8.44, 3.06], "Si103": [8.55, 6.32, 1.54], "Si104": [0.7, 2.42, 0.31], "Si105": [5.05, 2.54, 7.3], "Si106": [9.27, 5.8, 9.52], "Si107": [8.68, 0.1, 9.11], "Si108": [9.56, 8.53, 10.86], "Si109": [7.42, 9.37, 4.25], "Si110": [7.58, 9.65, 8.17]}}, "gap_in_hse06_ev": 4.23, "gap_in_r2scan_ev": 3.28, "levels": [{"charges": "+2/+1", "above_valence_edge_in_hse06_ev": 0.12, "below_conduction_edge_in_hse06_ev": 4.11, "above_valence_edge_in_r2scan_ev": -0.45, "notes_on_hse06": ["Here a carrier lies mainly on the film's atoms beyond the defect's first neighbours at charge +2, in a trap that the film has anyway or that the defect made."]}, {"charges": "+1/0", "above_valence_edge_in_hse06_ev": 0.71, "below_conduction_edge_in_hse06_ev": 3.52, "above_valence_edge_in_r2scan_ev": -0.04}, {"charges": "0/−1", "above_valence_edge_in_hse06_ev": 0.73, "below_conduction_edge_in_hse06_ev": 3.5, "above_valence_edge_in_r2scan_ev": 0.18}], "vertical_levels": [{"from_charge": "+1", "to_charge": "0", "above_valence_edge_in_hse06_ev": 2.67, "below_conduction_edge_in_hse06_ev": 1.56}, {"from_charge": "0", "to_charge": "−1", "above_valence_edge_in_hse06_ev": 1.93, "below_conduction_edge_in_hse06_ev": 2.3}], "u_by_charge_in_hse06_ev": {"0": 0.02}, "states_in_hse06": [{"charge": "+2", "unpaired_electrons": 1, "carriers": "some trapped elsewhere in the film", "lowest_of_the_charges_tried_at_fermi_levels": "below 0.12 eV", "formation_energy_in_r2scan_ev": 7.66, "correction_included_in_hse06_ev": 1.18, "bonds_of_the_added_Si": "O at 1.89, Si at 2.34, Si at 2.37, Si at 2.64 Å", "new_bonds_between_anions": ["O61–Si110 at 1.89 Å"], "atoms_with_most_spin": [{"atom": "N35", "spin": 0.84, "from_the_added_atom_angstrom": 7.9, "bonds": "Si at 1.72, Si at 1.72 Å"}], "other_minima": [{"uncorrected_energy_over_this_in_hse06_ev": 0.08, "unpaired_electrons": 1}, {"uncorrected_energy_over_this_in_hse06_ev": 0.78, "unpaired_electrons": 3}, {"uncorrected_energy_over_this_in_hse06_ev": 0.93, "unpaired_electrons": 3, "carriers": "some away from the defect"}], "unpaired_electrons_tried_in_either_method": [1, 3], "starts": {"HSE06": 4, "r²SCAN": 18}, "largest_force_ev_per_angstrom": 0.045, "relaxed_positions_of_atoms_that_moved_over_0.15_angstrom": {"N4": [8.85, 7.35, 9.87], "N5": [7.42, 0.62, 3.83], "N15": [8.46, 9.76, 10.51], "N22": [5.6, 5.72, 9.95], "N27": [7.9, 1.4, 8.71], "O47": [6.09, 8.4, 10.02], "O50": [4.14, 7.27, 8.27], "O54": [7.47, 1.4, 1.45], "O60": [6.03, 9.94, 5.07], "O61": [6.83, 7.48, 8.03], "Si71": [7.6, 8.37, 9.39], "Si91": [5.51, 7.17, 9.08], "Si96": [6.11, 10.16, 6.71], "Si107": [8.64, -0.09, 9.0], "Si108": [9.64, 8.41, 10.96], "Si109": [7.33, 9.48, 4.04], "Si110": [7.91, 8.7, 7.07]}}, {"charge": "+1", "unpaired_electrons": 0, "carriers": "on or beside the defect", "lowest_of_the_charges_tried_at_fermi_levels": "above 0.12 eV and below 0.71 eV", "formation_energy_in_r2scan_ev": 7.21, "correction_included_in_hse06_ev": 0.4, "bonds_of_the_added_Si": "O at 1.89, Si at 2.34, Si at 2.36, Si at 2.63 Å", "new_bonds_between_anions": ["O61–Si110 at 1.89 Å"], "other_minima": [{"uncorrected_energy_over_this_in_hse06_ev": 0.11, "unpaired_electrons": 0}, {"uncorrected_energy_over_this_in_hse06_ev": 0.32, "unpaired_electrons": 2, "carriers": "some trapped elsewhere in the film"}], "unpaired_electrons_tried_in_either_method": [0, 2], "starts": {"HSE06": 4, "r²SCAN": 17}, "largest_force_ev_per_angstrom": 0.03, "relaxed_positions_of_atoms_that_moved_over_0.15_angstrom": {"N4": [8.85, 7.36, 9.87], "N5": [7.41, 0.62, 3.84], "N15": [8.46, 9.76, 10.52], "N22": [5.6, 5.72, 9.95], "N27": [7.89, 1.41, 8.71], "O47": [6.09, 8.41, 10.02], "O50": [4.14, 7.28, 8.26], "O52": [9.11, 1.09, 6.49], "O54": [7.44, 1.4, 1.47], "O60": [6.04, 9.93, 5.08], "O61": [6.84, 7.49, 8.03], "Si71": [7.61, 8.38, 9.4], "Si91": [5.51, 7.17, 9.07], "Si96": [6.11, 10.16, 6.71], "Si107": [8.64, -0.07, 9.02], "Si108": [9.65, 8.42, 10.96], "Si109": [7.32, 9.48, 4.05], "Si110": [7.92, 8.72, 7.09]}}, {"charge": "0", "unpaired_electrons": 1, "carriers": "on or beside the defect", "lowest_of_the_charges_tried_at_fermi_levels": "above 0.71 eV and below 0.73 eV", "formation_energy_in_r2scan_ev": 7.17, "bonds_of_the_added_Si": "Si at 2.26, Si at 2.32, Si at 2.42 Å", "atoms_with_most_spin": [{"atom": "Si110", "spin": 0.42}, {"atom": "Si107", "spin": 0.12, "from_the_added_atom_angstrom": 2.4, "bonds": "N at 1.68, N at 1.70, N at 1.73, Si at 2.42 Å"}], "unpaired_electrons_tried_in_either_method": [1], "starts": {"HSE06": 1, "r²SCAN": 12}, "largest_force_ev_per_angstrom": 0.03, "relaxed_positions_of_atoms_that_moved_over_0.15_angstrom": {"N4": [8.81, 7.36, 9.79], "N5": [7.39, 0.6, 3.84], "N27": [7.98, 1.52, 8.73], "O47": [6.17, 8.32, 9.84], "O60": [6.06, 9.88, 5.13], "Si71": [7.54, 8.07, 8.9], "Si96": [6.21, 10.15, 6.76], "Si109": [7.3, 9.46, 4.05], "Si110": [8.27, 9.13, 7.05]}}, {"charge": "−1", "unpaired_electrons": 0, "lowest_of_the_charges_tried_at_fermi_levels": "above 0.73 eV", "formation_energy_in_r2scan_ev": 7.35, "correction_included_in_hse06_ev": 0.13, "bonds_of_the_added_Si": "Si at 2.20, Si at 2.25, Si at 2.29 Å", "unpaired_electrons_tried_in_either_method": [0], "starts": {"HSE06": 1, "r²SCAN": 8}, "largest_force_ev_per_angstrom": 0.015, "relaxed_positions_of_atoms_that_moved_over_0.15_angstrom": {"N5": [7.42, 0.58, 3.86], "N15": [8.62, 9.93, 10.49], "N27": [8.01, 1.54, 8.73], "N31": [10.34, 0.11, 8.62], "O47": [6.13, 8.24, 9.73], "O52": [9.33, 1.45, 6.5], "O54": [7.36, 1.36, 1.47], "O60": [6.0, 9.94, 5.11], "O61": [6.46, 6.82, 7.91], "Si71": [7.45, 7.93, 8.72], "Si72": [6.07, 1.3, 4.69], "Si96": [6.19, 10.12, 6.77], "Si107": [8.69, -0.03, 8.94], "Si109": [7.33, 9.45, 4.14], "Si110": [8.2, 9.16, 7.05]}}], "notes_on_the_results": {"warnings": ["In Si₃N₄, in both HSE06 and r²SCAN, a longer search lowered a few sites of defects in place of N by 2 eV or more, as the network rebonded about them, so these formation energies are the least settled."]}}